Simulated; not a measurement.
{"formula": "AlWO4", "space_group": "P2_1/c", "property": "dielectric response", "method": {"name": "r²SCAN+U (U = 3 eV on W) finite displacements for the vibrations and the Born charges, by forces and Berry phases, and HSE06 perturbation theory for the electronic permittivity, at 0 K, in its magnetic order", "program": "dft", "known_error": "In our tests of this method on magnetic insulators in which HSE06 gave a value, most of them with a U, the electronic permittivity was typically 5% from the measured one (12 crystals, whose mean errors reached 10%), and the static one typically 7% (15, many measured at room temperature, whose mean errors reached 21%), but no tested crystal had a moment on a 4d or 5d metal."}, "notes": ["Perturbation theory here doesn't take r²SCAN with spin, so the electronic permittivity is HSE06's, on the same structure.", "The indices and the reflectance, at normal incidence, hold well below the gap and above the vibrations, and the polarisability is by Clausius and Mossotti's relation. A single permittivity is a mean over directions, and the single index and the reflectance follow from the mean electronic permittivity. The principal indices are listed lowest first, and the birefringence is their spread.", "Tensors have x along a and y in the plane of a and b, and a Born tensor is that of the atom at its site's listed position, with a row for each direction of the field. An element's sites are numbered in the structure's order.", "The listed frequencies are harmonic, at Γ and transverse, with each degenerate set given once. Stability away from Γ wasn't calculated.", "The values leave out spin–orbit coupling.", "The remaining notes are on the crystal's structure and ground state.", "The gap in r²SCAN+U may be too narrow, but a U on Mo or W can also open a gap in a crystal that is really a metal.", "The magnetic orders were compared without spin–orbit coupling, which is strong on W, and can change which is lowest.", "r²SCAN+U can choose the wrong magnetic order, or give one to a crystal that really has none.", "A U can give moments to a compound with one d electron that really has none, as it does the metal SrVO₃, and VO₂, whose ions really pair."], "caution": "Some of these results are doubtful; see the notes after them.", "values": {"static_permittivity": 26.8, "electronic_permittivity": 5.59, "ionic_permittivity": 21.2, "refractive_index": 2.37, "principal_refractive_indices": [2.203, 2.377, 2.506], "birefringence": 0.304, "reflectance_below_the_gap": 0.165, "electronic_polarisability_Å3_per_formula_unit": 8.79, "static_permittivity_tensor": [[20.9, 0, -6.3], [0, 30.3, 0], [-6.3, 0, 29.3]], "electronic_permittivity_tensor": [[4.93, 0, -0.33], [0, 5.65, 0], [-0.33, 0, 6.2]], "born_charges_e": [{"site": "Al", "mean": 3.46, "tensor": [[3.95, 0.89, 0.62], [0.13, 3.14, -0.88], [0.5, 0.34, 3.29]]}, {"site": "W", "mean": 6.63, "tensor": [[5.81, 0.4, -0.49], [1.33, 7.05, 0.4], [-0.7, -1.4, 7.01]]}, {"site": "O1", "mean": -2.27, "tensor": [[-2.76, 0.79, -0.63], [0.71, -2.04, 0.02], [-0.52, 0.15, -2.02]]}, {"site": "O2", "mean": -2.77, "tensor": [[-2.12, -1.04, 0.57], [-1.08, -3.06, 1.28], [0.62, 1.6, -3.13]]}], "infrared_active_frequencies_cm-1": [118, 151, 162, 181, 203, 266, 301, 345, 347, 382, 384, 431, 461, 476, 531, 535, 557, 600, 639, 664, 669], "permittivity_that_each_adds": [1.48, 4.24, 1.33, 0.96, 1.84, 1.62, 0.92, 1.67, 1.71, 0.05, 0.73, 1.98, 0.03, 0.44, 0.51, 0.18, 0.31, 0.73, 0.2, 0.22, 0.09], "other_optical_frequencies_cm-1": [169, 297, 333, 441, 458, 475, 534, 572, 646, 665, 731, 885], "highest_polar_longitudinal_frequency_cm-1": 819}, "structure": {"cell": {"a": 5.405, "b": 4.499, "c": 5.431, "beta": 112.84}, "sites": [["Al", "2a", 0, 0, 0], ["W", "2d", 0.5, 0, 0.5], ["O", "4e", 0.1468, 0.197, 0.3392], ["O", "4e", 0.3404, 0.6929, 0.64]], "relaxed_in": "r²SCAN+U (U = 3 eV on W)", "starting_structure": "a calculated one from the Alexandria database"}, "ground_state": {"method": "r²SCAN+U", "program": "dft", "energy_above_hull_meV_per_atom": 51, "magnetic_order": "antiferromagnetic"}, "notes_on_the_results": {"notes": ["Of the 21.2 that the ions add to the mean permittivity, 4.24 comes from the vibration at 151 cm⁻¹ (kinetic energy 58% W, 25% O and 17% Al), 1.98 from that at 431 cm⁻¹ (66% O, 19% W and 15% Al) and 1.84 from that at 203 cm⁻¹ (50% W, 30% O and 21% Al). The lowest vibration that adds 0.1 or more is at 118 cm⁻¹ (83% W), and adds 1.48. The polar vibrations' mean frequency, weighted by what each adds and taken over inverse squares, is 205 cm⁻¹.", "The lowest optical vibration's kinetic energy is 83% W, and the highest one's 100% O.", "Where the gap without exact exchange is narrow or closed, as it is here, HSE06's electronic permittivity can be far off.", "The structure's symmetry forbids piezoelectricity.", "For comparison, the crystal was relaxed again and calculated wholly in PBEsol, with a U of 6.2 eV on W. Its volume there is 0.4% larger. Its gap on the k-mesh is then 1.52 eV. That gives a mean electronic permittivity of 5.10 and a static one of 22.2, with the lowest vibration at 123 cm⁻¹. That relaxation, and any run in PBEsol with phonons or Berry phases, count in this record's times, but not in its values.", "The remaining notes are on the crystal's structure and ground state.", "The crystal lies 51 meV per atom above another structure of this formula, a measured one (COD 1544388) in space group C2/m."]}, "run_times": {"this_property": ["r²SCAN+U finite-difference Γ-point phonons with their ground state (24 atoms, 105 k-points, spin-polarised): 9.4 min on 16 vCPUs (AMD EPYC).", "r²SCAN+U single point with Berry-phase polarisation, 19 runs (24 atoms, 252 k-points, spin-polarised): 20 s to 1.7 min each on 16 vCPUs (AMD EPYC), summing to 23 min.", "HSE06 single point (24 atoms, 36 k-points, spin-polarised): 7.5 min on 16 vCPUs (AMD EPYC).", "HSE06 DFPT permittivity and Born charges with their ground state (24 atoms, 36 k-points, further k-points of its own for the field's response, spin-polarised): 23 min on 32 vCPUs (AMD EPYC).", "PBEsol+U single point, 4 runs (24 atoms, spin-polarised): from 9 s (24 k-points, light settings) to 19 s (50 k-points) on 4 vCPUs (AMD EPYC), summing to 59 s.", "PBEsol+U single point (24 atoms, 144 k-points, spin-polarised): 13 s on 16 vCPUs (AMD EPYC).", "PBEsol+U search for the lowest filling of the orbitals, 2 runs (24 atoms, 12 k-points, spin-polarised, light settings): 15 to 57 s each on 4 vCPUs (AMD EPYC).", "PBEsol+U relaxation (24 atoms, 50 k-points, spin-polarised, 5 steps): 20 s on 16 vCPUs (AMD EPYC).", "PBEsol+U single point with band energies, 2 runs (24 atoms, 144 k-points, spin-polarised): 13 s (bands at 21 k-points) and 25 s (bands at 92 k-points) on 16 vCPUs (AMD EPYC).", "PBEsol+U DFPT Γ-point phonons, permittivity and Born charges with their ground state (24 atoms, 60 k-points, further k-points of its own for the field's response, spin-polarised): 2.2 min on 16 vCPUs (AMD EPYC).", "Together these used 24 vCPU-hours."]}}